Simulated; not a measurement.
{"material": "amorphous SiO₂/largely crystalline HfO₂ with an oxide layer of 75% Sr and 25% Li", "family": "dipole layers between amorphous silica and largely crystalline hafnia", "design": {"dopant": "Sr", "codopant": "Li", "share": 25}, "added_cations_1e14_per_cm2": {"Li": 1.81, "Sr": 5.44}, "method": "Learned potentials made this structure. NEP89 quenched the two films, and PET-MAD relaxed them, and then, with every mass set to 25 u, melted the middle of the stack at 5000 K, held it at 3200 K for 4.5 ps, cooled it to 1400 K in 9 ps and then to 100 K, and relaxed it. r²SCAN at 500 eV (PAW, Γ point, dipole correction) then relaxed it for up to 12 steps, towards 0.12 eV/Å. Atoms tagged 0 stayed where the potentials put them, and those tagged 2 moved as one body. The undoped stacks' and crystalline oxides' values were calculated beforehand in the DFT code, with the same PAW files. A threshold shift is the vacuum step of a blank, which is the same stack with a layer of HfO₂, less this stack's.", "check_against_measurements": "This method missed its check: for six elements, differences between mean shifts were 0.32 V off, where 0.25 was allowed and predicting no change gives 0.44. That supports a large change's direction, and not its size. The other quantities are unchecked. No measured shift was compared for Li. Measured with Sr alone, in other stacks: the most negative of five caps of unknown dose (Kirsch et al., Applied Physics Letters, 2008), whose shifts were 0.25 to 0.6 V in size (Sivasubramani et al., VLSI Symposium 2007).", "limits": "There is no silicon channel, gate metal or fixed charge, and the layer was put at the interface by hand. The potentials have no explicit long-range electrostatics. PET-MAD's energies favour large dipoles more than r²SCAN's do, so it probably exaggerates differences between layers. The slab's free faces can set its gap. The melt's height is fixed by an assumed volume for each oxide, which the added thickness mostly repeats.", "note": "This is one small glass. Its step scatters from glass to glass by 0.6 to 1.2 V, depending on the layer, so only the mean of many is a prediction. A state's shares are as the DFT code divides it among the atoms, and another division would give other shares.", "zero_of_the_shifts": "The blank only adds HfO₂ to HfO₂, which should shift nothing, yet its vacuum step lies 0.26 ± 0.05 V from that of the stack with no layer, for an unknown cause. So the zero of these shifts is unsure by about that much, and those from the blank were mostly more negative than the measured ones.", "threshold_shift_of_all_cells_V": {"mean": -1.219, "standard_error": 0.075, "cells": 128, "mean_from_the_stack_with_no_layer": -0.954}, "r2SCAN": {"vacuum_step_hafnia_less_silica_eV": -0.233, "slab_gap_eV": 4.425, "highest_filled_state_shares": {"Si": 0.0, "O": 0.95, "Hf": 0.04, "Sr": 0.0, "Li": 0.0}, "lowest_empty_state_shares": {"Si": 0.21, "O": 0.69, "Hf": 0.03, "Sr": 0.06, "Li": 0.01}, "threshold_shift_V": -1.789, "largest_force_left_eV_per_angstrom": 0.093, "dopants": {"Li": {"effective_coordination_number": 3.31, "oxygen_bond_angstrom": 1.905, "share_of_its_oxygens_on_Si": 0.71, "share_of_its_oxygens_on_Hf": 0.57}, "Sr": {"effective_coordination_number": 5.42, "oxygen_bond_angstrom": 2.531, "share_of_its_oxygens_on_Si": 0.62, "share_of_its_oxygens_on_Hf": 0.5}}, "Si_O_Si_bridges": 42, "oxygens_on_one_Si": 12, "O_O_bonds": 0}, "structure_from_the_learned_potentials": {"cell_angstrom": [10.5, 10.5, 28.0], "elements": "Si O O Si O O Si O O O O O O O O O O O Si Si O Si O O O O Si Si O O Si O O Si Si O Si O Si Si O O O O Si Si O O O O O O O Si Si O O O Si Si Si O O Si O O O Si O O O Si O Hf Hf O Hf O O O Hf O O Hf O O O O O O Hf Hf Hf O O O O Hf O Hf Hf O O Hf Hf O O Hf O Hf Hf O Hf O Hf O Hf O O O O O Hf O O Hf O O O Hf O O O O O O O O O O O Hf O Hf O O Sr Sr Sr Sr Sr O Li Li Sr O O O O", "tags": "110110010111001001101111011001000100010100000111100100100011011010001010111222122112212221121211222211121221122221121111221122121121211221221112111111111111111", "positions_angstrom": [[3.118, 9.447, 10.849], [3.528, 6.464, 9.666], [6.627, 9.704, 5.154], [9.639, 0.796, 10.824], [8.872, 6.073, 11.559], [6.718, 4.893, 7.348], [4.509, 2.993, 8.062], [5.86, 2.935, 8.978], [7.6, 8.615, 7.446], [10.42, 0.672, 12.255], [6.005, 6.388, 11.133], [6.903, 9.778, 9.894], [5.556, 5.339, 5.011], [1.045, 4.351, 5.672], [4.128, 10.121, 9.73], [8.348, 3.036, 8.012], [1.243, 9.675, 5.285], [7.512, 4.686, 9.912], [0.002, 6.034, 11.037], [0.204, 8.68, 6.062], [7.65, 0.345, 19.093], [7.059, 10.171, 11.514], [2.881, 10.431, 12.054], [0.07, 7.259, 9.905], [4.457, 6.346, 7.131], [5.813, 0.338, 12.29], [4.811, 7.188, 10.342], [7.862, 9.688, 6.231], [9.864, 2.401, 5.975], [0.349, 4.647, 10.229], [4.021, 10.445, 8.171], [7.293, 3.114, 5.563], [2.915, 6.08, 5.038], [0.821, 3.141, 9.699], [3.371, 5.82, 8.194], [4.822, 3.277, 6.482], [7.117, 3.914, 8.592], [9.933, 9.893, 10.004], [1.555, 5.878, 5.928], [7.568, 6.148, 10.607], [3.652, 4.265, 8.611], [3.831, 10.454, 5.051], [1.917, 5.953, 7.509], [3.85, 1.557, 8.26], [6.113, 4.17, 6.01], [10.325, 1.203, 13.894], [5.484, 7.868, 9.042], [6.75, 4.418, 15.077], [4.077, 8.195, 11.41], [1.891, 1.73, 5.904], [5.171, 9.845, 7.189], [2.073, 2.588, 10.525], [8.015, 0.734, 6.72], [0.844, 2.901, 6.408], [6.412, 5.763, 15.842], [9.223, 9.119, 5.553], [2.683, 10.059, 7.336], [0.941, 3.118, 8.022], [0.388, 8.739, 9.32], [6.988, 8.483, 8.943], [2.395, 0.167, 5.849], [0.754, 6.384, 12.405], [8.1, 0.941, 11.278], [8.362, 2.306, 6.541], [1.878, 9.018, 9.917], [4.749, 7.971, 5.132], [0.517, 7.113, 5.67], [4.431, 6.442, 5.517], [7.909, 7.31, 9.554], [0.293, 8.938, 7.669], [10.084, 2.092, 10.002], [5.069, 9.499, 5.59], [0.018, 9.261, 17.341], [6.461, 2.085, 18.706], [8.956, 0.321, 17.553], [3.763, 9.1, 21.169], [4.88, 7.352, 21.458], [6.245, 0.349, 22.931], [2.834, 5.932, 17.823], [3.761, 5.606, 21.17], [4.878, 0.351, 21.456], [2.964, 7.688, 15.407], [10.294, 1.881, 17.234], [7.544, 9.094, 22.559], [3.763, 2.103, 21.168], [0.249, 7.365, 19.153], [9.013, 5.598, 21.17], [6.289, 2.095, 20.972], [8.688, 0.345, 22.981], [10.071, 7.474, 15.39], [9.359, 7.416, 17.221], [2.295, 9.099, 22.563], [1.082, 5.438, 18.805], [3.439, 3.853, 22.982], [5.301, 9.103, 17.208], [5.079, 3.933, 19.347], [8.688, 3.843, 22.98], [4.878, 3.854, 21.456], [8.692, 7.347, 22.987], [7.54, 2.094, 22.556], [3.97, 0.129, 17.602], [5.603, 7.041, 15.294], [4.766, 2.141, 17.428], [2.292, 2.101, 22.558], [4.084, 7.388, 16.968], [0.996, 3.852, 22.932], [9.014, 9.094, 21.169], [1.215, 9.278, 18.893], [2.246, 3.612, 18.721], [10.132, 7.346, 21.461], [10.128, 3.846, 21.457], [1.043, 9.09, 20.979], [7.543, 5.596, 22.559], [10.302, 0.337, 19.36], [6.63, 8.955, 18.822], [3.444, 7.354, 22.989], [0.859, 2.136, 18.86], [7.863, 7.268, 19.087], [7.495, 1.618, 16.906], [5.129, 0.287, 19.29], [6.291, 9.093, 20.975], [6.251, 7.347, 22.932], [3.86, 4.016, 17.664], [10.485, 5.562, 17.183], [6.246, 3.85, 22.93], [2.292, 5.602, 22.562], [2.254, 0.65, 18.554], [1.039, 2.095, 20.974], [7.507, 3.828, 18.6], [3.054, 2.126, 14.787], [6.29, 5.597, 20.974], [2.9, 8.78, 17.987], [1.04, 5.595, 20.976], [10.331, 3.87, 19.376], [7.708, 6.115, 16.807], [3.438, 0.353, 22.98], [9.012, 2.094, 21.166], [3.612, 0.39, 15.602], [1.001, 7.346, 22.937], [0.997, 0.351, 22.931], [8.002, 9.035, 17.228], [6.661, 5.645, 18.899], [5.248, 7.306, 19.21], [10.128, 0.346, 21.457], [7.578, 8.939, 12.376], [4.373, 2.518, 13.498], [4.67, 8.965, 13.859], [6.721, 2.127, 14.287], [1.416, 5.915, 14.901], [8.868, 3.721, 16.482], [4.35, 1.93, 11.176], [1.3, 1.98, 13.891], [0.813, 9.096, 15.652], [1.649, 1.395, 11.993], [9.686, 8.381, 13.183], [10.328, 10.317, 14.688], [5.338, 5.465, 17.166], [9.139, 2.213, 14.245], [2.941, 3.79, 15.854]]}, "structure_after_r2SCAN": {"cell_angstrom": [10.5, 10.5, 28.0], "elements": "Si O O Si O O Si O O O O O O O O O O O Si Si O Si O O O O Si Si O O Si O O Si Si O Si O Si Si O O O O Si Si O O O O O O O Si Si O O O Si Si Si O O Si O O O Si O O O Si O Hf Hf O Hf O O O Hf O O Hf O O O O O O Hf Hf Hf O O O O Hf O Hf Hf O O Hf Hf O O Hf O Hf Hf O Hf O Hf O Hf O O O O O Hf O O Hf O O O Hf O O O O O O O O O O O Hf O Hf O O Sr Sr Sr Sr Sr O Li Li Sr O O O O", "tags": "110110010111001001101111011001000100010100000111100100100011011010001010111222122112212221121211222211121221122221121111221122121121211221221112111111111111111", "positions_angstrom": [[3.121, 9.433, 10.848], [3.534, 6.461, 9.662], [6.627, 9.704, 5.154], [9.696, 0.707, 10.771], [8.914, 6.089, 11.522], [6.718, 4.893, 7.348], [4.509, 2.993, 8.062], [5.863, 2.932, 8.966], [7.6, 8.615, 7.446], [10.516, 0.518, 12.171], [6.007, 6.367, 11.128], [6.92, 9.855, 9.762], [5.556, 5.339, 5.011], [1.045, 4.351, 5.672], [4.116, 10.086, 9.707], [8.348, 3.036, 8.012], [1.243, 9.675, 5.285], [7.519, 4.693, 9.905], [0.021, 5.999, 10.929], [0.204, 8.68, 6.062], [8.222, 0.386, 18.474], [7.067, 10.212, 11.38], [2.918, 10.469, 12.006], [0.067, 7.169, 9.745], [4.457, 6.346, 7.131], [5.845, 0.43, 12.115], [4.818, 7.179, 10.343], [7.862, 9.688, 6.231], [9.864, 2.401, 5.975], [0.279, 4.578, 10.175], [4.021, 10.445, 8.171], [7.293, 3.114, 5.563], [2.915, 6.08, 5.038], [0.818, 3.104, 9.674], [3.371, 5.82, 8.194], [4.822, 3.277, 6.482], [7.117, 3.914, 8.592], [9.895, 9.779, 9.985], [1.555, 5.878, 5.928], [7.575, 6.151, 10.611], [3.652, 4.265, 8.611], [3.831, 10.454, 5.051], [1.917, 5.953, 7.509], [3.85, 1.557, 8.26], [6.113, 4.17, 6.01], [10.413, 1.284, 13.703], [5.489, 7.871, 9.05], [7.213, 4.519, 14.52], [4.083, 8.188, 11.399], [1.891, 1.73, 5.904], [5.171, 9.845, 7.189], [2.09, 2.599, 10.481], [8.015, 0.734, 6.72], [0.844, 2.901, 6.408], [6.907, 5.82, 15.356], [9.223, 9.119, 5.553], [2.683, 10.059, 7.336], [0.941, 3.118, 8.022], [0.397, 8.68, 9.293], [6.987, 8.486, 8.93], [2.395, 0.167, 5.849], [0.872, 6.412, 12.199], [8.179, 0.914, 11.242], [8.362, 2.306, 6.541], [1.858, 8.978, 9.95], [4.749, 7.971, 5.132], [0.517, 7.113, 5.67], [4.431, 6.442, 5.517], [7.899, 7.324, 9.564], [0.293, 8.938, 7.669], [10.146, 1.978, 9.928], [5.069, 9.499, 5.59], [0.59, 9.263, 16.844], [7.05, 2.118, 18.164], [9.538, 0.365, 16.849], [4.348, 9.142, 20.635], [5.465, 7.393, 20.924], [6.83, 0.39, 22.396], [3.392, 5.952, 17.381], [4.346, 5.647, 20.636], [5.463, 0.392, 20.921], [3.44, 7.735, 15.058], [10.866, 1.964, 16.66], [8.129, 9.136, 22.025], [4.348, 2.144, 20.634], [0.789, 7.403, 18.654], [9.598, 5.639, 20.636], [6.874, 2.136, 20.438], [9.273, 0.386, 22.446], [10.556, 7.556, 14.938], [9.899, 7.452, 16.809], [2.88, 9.14, 22.028], [1.631, 5.467, 18.308], [4.024, 3.894, 22.448], [5.85, 9.19, 16.656], [5.659, 3.97, 18.83], [9.273, 3.884, 22.445], [5.463, 3.895, 20.922], [9.278, 7.388, 22.452], [8.125, 2.135, 22.022], [4.518, 0.182, 17.126], [6.112, 7.116, 14.858], [5.341, 2.195, 16.879], [2.877, 2.142, 22.024], [4.629, 7.42, 16.577], [1.581, 3.893, 22.398], [9.6, 9.136, 20.635], [1.773, 9.346, 18.385], [2.812, 3.65, 18.336], [10.717, 7.388, 20.927], [10.713, 3.887, 20.922], [1.628, 9.131, 20.444], [8.128, 5.637, 22.025], [10.858, 0.397, 18.81], [7.21, 9.036, 18.267], [4.029, 7.395, 22.454], [1.383, 2.186, 18.332], [8.431, 7.316, 18.558], [8.028, 1.699, 16.347], [5.707, 0.352, 18.77], [6.876, 9.134, 20.44], [6.836, 7.388, 22.398], [4.381, 4.033, 17.222], [11.028, 5.618, 16.68], [6.831, 3.891, 22.396], [2.877, 5.643, 22.028], [2.781, 0.715, 17.988], [1.624, 2.136, 20.44], [8.08, 3.873, 18.08], [3.259, 2.13, 14.472], [6.876, 5.638, 20.44], [3.512, 8.836, 17.608], [1.626, 5.636, 20.442], [10.867, 3.913, 18.837], [8.228, 6.145, 16.298], [4.024, 0.394, 22.446], [9.597, 2.135, 20.632], [4.054, 0.446, 15.156], [1.586, 7.387, 22.403], [1.582, 0.392, 22.397], [8.546, 9.052, 16.672], [7.223, 5.676, 18.374], [5.813, 7.347, 18.642], [10.714, 0.387, 20.922], [7.479, 8.929, 12.23], [4.508, 2.718, 13.2], [5.103, 9.039, 13.676], [6.908, 2.214, 14.022], [1.876, 5.996, 14.499], [9.379, 3.817, 15.938], [4.381, 1.97, 11.028], [1.44, 1.901, 13.705], [1.182, 9.13, 15.128], [1.699, 1.365, 11.858], [9.664, 8.366, 12.964], [10.166, 10.515, 14.682], [5.86, 5.465, 16.662], [9.326, 2.427, 13.785], [3.222, 3.751, 15.559]]}, "run_times": ["melt and quench of 2 cells with the learned potential PET-MAD, 64 runs (159 atoms): 2,457 to 6,247 s each on 4 vCPUs (AMD EPYC, Intel Xeon).", "r²SCAN relaxation, 128 runs (159 atoms): 148 to 805 s each on 16 vCPUs (AMD EPYC, Intel Xeon).", "HSE06 single point, 4 runs (159 atoms): 485 to 818 s each on 16 vCPUs (AMD EPYC, Intel Xeon)."]}